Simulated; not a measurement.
{"formula": "Sc12Co6Zn", "space_group": "Im-3", "property": "magnetic ground state among collinear orders", "method": {"name": "r²SCAN", "program": "dft", "known_error": "On metals of V to Ni other than oxides and halides in our tests, it told rightly whether a magnet has a net moment or is an antiferromagnet in 82 of 96, made strong magnets' net moments 14% too large on average, and gave moments to 13 of 22 that have no magnetic order. Its competing phases and elements may have used any of our builds. Put on one zero, their energies agreed within 0.13 meV per atom in nine of ten, but about one magnetic run in fifty ended in another state."}, "notes": ["The moments are spins alone, and a site's is that within a sphere whose radius is about 0.4 of its atom's shortest bond.", "Moments that are too large can reverse the polarisation's sign, as they do in iron.", "r²SCAN puts the magnetic metals Cr, Fe and Co too low in energy beside many of their compounds, so one that has been made can seem unstable, most of all where that element is among its competing phases.", "In our tests r²SCAN made most magnetic metals' net moments too large, a few by over half. A weak moment can be several times too large, and even a large one may not be real."], "caution": "Some of these results are doubtful; see the notes after them.", "structure": {"cell": {"a": 8.937}, "sites": [["Sc", "24g", 0, 0.1935, 0.2942], ["Co", "12e", 0.1201, 0, 0.5], ["Zn", "2a", 0, 0, 0]], "relaxed_in": "r²SCAN", "starting_structure": "a calculated one from the Alexandria database"}, "values": {"magnetic_order": "ferrimagnetic", "kind_of_order_is_decided_in_this_method": true, "net_moment_μB_per_formula_unit": 0.8, "magnetisation_T": 0.026, "site_moments_μB": {"Sc": -0.14, "Co": 0.83}, "spin_polarisation_at_fermi_level_percent": -18, "list_of_orders": [{"order": "parallel spins on Co", "energy_meV_per_magnetic_atom": 0}, {"order": "spins opposed in 1/3 of the Co–Co pairs at 3.56 Å", "energy_meV_per_magnetic_atom": 13.3}, {"order": "spins opposed in all of the Co–Co pairs at 3.56 Å (0.4 μB on Co)", "energy_meV_per_magnetic_atom": 25}, {"order": "no moments", "energy_meV_per_magnetic_atom": 29}]}, "ground_state": {"method": "r²SCAN", "program": "dft", "energy_above_hull_meV_per_atom": 77}, "notes_on_the_results": {"notes": ["By their coarse meshes of k-points, the list's energies can be several meV off.", "The polarisation is averaged over about 0.1 eV, and is negative since it favours the minority spin.", "The sites' moments are largely cancelled by an opposed spin that is spread over the other atoms and between them.", "This is the lowest state found from seven collinear starts. The list's distances and energies, per Co, are from rougher runs with fewer k-points, on the structure relaxed from parallel spins. With the two compared states relaxed and with the full k-points, the best other state whose large spins aren't parallel lies 11.8 meV per Co higher.", "It isn't a half-metal: the minority spin has a gap of 0.10 eV, but the Fermi level lies 0.26 eV below it."]}}